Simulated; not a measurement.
{"material": "amorphous Si₅₁Ca₃₁P₁₈ oxide", "nominal_atomic_percent": {"Ca": 11.15, "O": 64.03, "P": 6.47, "Si": 18.35}, "how_its_cells_were_made": "The learned potential PET-MAD-S 1.6 cooled 6 melts of about 99 atoms (starting temperature 3600 to 4200 K) at 78 to 93 K/ps, with its pressure corrected to DFT's, to 45% of their starting temperature, and then to 300 K in a few ps. VASP, in r²SCAN+rVV10 without spin, then relaxed each glass's atoms and volume at 0 K. Springs kept the hot anions from pairing. So fast a quench leaves more disorder than a real glass has, and the composition may really crystallise or unmix.", "cell": "Number 6 of 6. One cell's values scatter about the glass's.", "atoms_in_the_cell": {"Ca": 11, "O": 62, "P": 6, "Si": 18}, "structure": {"method": "A learned potential's quench, last relaxed in r²SCAN+rVV10 by our DFT code.", "cubic_cell_side_angstrom": 11.097, "positions_angstrom": {"Ca": [[7.68, 6.58, 3.66], [6.33, 5.7, 7.34], [10.69, 3.38, 10.9], [4.71, 9.48, 10.88], [5.55, 8.94, 5.78], [10.81, 4.5, 5.23], [2.07, 0.52, 10.96], [3.6, 1.97, 6.79], [3.83, 0.15, 3.8], [8.87, 8.02, 10.55], [0.21, 6.3, 8.58]], "O": [[8.5, 6.18, 5.98], [0.21, 2.31, 5.93], [4.99, 6.48, 2.91], [5.17, 0.56, 5.76], [1.27, 9.87, 9.41], [3.49, 4.78, 4.09], [2.34, 0.43, 7.93], [7.18, 7.93, 7.11], [0.2, 1.51, 3.48], [4.51, 9.01, 2.27], [9.66, 7.62, 7.76], [10.96, 0.14, 8.01], [8.85, 1.46, 8.8], [1.05, 5.72, 4.13], [0.99, 8.42, 4.54], [5.98, 2.55, 11.06], [6.66, 8.63, 3.55], [4.67, 6.27, 9.36], [3.42, 9.36, 5.18], [5.88, 10.92, 2.76], [3.89, 4.25, 6.75], [7.17, 3.54, 2.05], [10.01, 4.58, 9.06], [1.19, 5.37, 6.73], [8.64, 10.41, 7.36], [0.1, 7.75, 10.48], [8.75, 6.77, 1.46], [9.53, 5.35, 3.32], [9.32, 10.13, 9.93], [2.35, 4.79, 8.82], [10.93, 7.3, 2.45], [4.65, 2.93, 2.71], [1.91, 3.13, 2.54], [2.43, 9.26, 0.36], [1.31, 9.37, 7.0], [7.74, 6.11, 9.26], [9.0, 8.6, 5.52], [0.33, 1.7, 1.09], [7.52, 3.71, 8.3], [2.46, 7.39, 2.64], [3.5, 4.58, 0.0], [1.72, 2.7, 10.29], [4.21, 7.11, 0.59], [3.35, 6.75, 7.35], [6.03, 5.17, 0.29], [5.3, 6.6, 5.47], [1.5, 11.05, 5.07], [7.46, 10.7, 5.12], [10.06, 11.07, 5.17], [7.45, 1.84, 6.52], [6.65, 9.18, 1.02], [10.73, 5.17, 1.06], [4.45, 8.67, 8.63], [3.11, 2.17, 4.66], [2.28, 0.69, 2.2], [4.33, 0.52, 10.5], [6.76, 2.0, 4.11], [6.14, 4.56, 4.18], [4.12, 2.83, 9.21], [6.18, 1.4, 8.73], [8.25, 3.9, 10.79], [2.39, 7.45, 9.49]], "P": [[8.6, 7.54, 6.69], [3.71, 7.37, 8.69], [1.18, 1.73, 2.32], [6.11, 9.48, 2.41], [1.24, 10.54, 8.02], [10.0, 6.07, 2.03]], "Si": [[2.67, 5.15, 7.22], [4.86, 5.61, 4.3], [6.16, 3.2, 3.26], [3.25, 3.28, 3.55], [0.23, 1.01, 5.06], [2.86, 3.68, 9.87], [9.41, 11.0, 8.65], [7.53, 2.08, 8.1], [3.95, 7.48, 2.17], [6.85, 3.78, 0.49], [4.61, 5.73, 10.94], [1.85, 9.48, 5.39], [8.86, 10.22, 5.78], [6.65, 1.0, 5.37], [1.09, 7.14, 3.51], [8.44, 4.69, 9.33], [5.14, 1.76, 9.93], [1.46, 8.54, 10.43]]}}, "density": {"method": "The volume that VASP's r²SCAN+rVV10 gave after the learned potential's quench.", "known_error": "It was 4% from the measured density (root mean square) in 45 oxide glasses and dense films.", "g_per_cm3": 2.58}, "thermal_conductivity": {"method": "Calculated by the harmonic theory of Allen and Feldman, in r²SCAN+rVV10 without spin, by our plane-wave PAW DFT code. That relaxed the cell's atoms again at its volume, to 0.003 eV/Å, and found its force constants by perturbation theory, at 500 eV and Γ. They were interpolated to 4×4×4 wavevectors, with the long-ranged forces of the Born charges. A mode's diffusivity sums its couplings to the others by the heat flux, and we gave that sum's delta function a Gaussian's standard deviation of 1.4 meV, which is four spacings of the lower half of the modes. The modes have Bose–Einstein statistics, and the structure is frozen at every temperature. Anharmonicity, the long free paths of sound waves, any electrons' heat and a film's interfaces are left out.", "known_error": "It usually reads low, and it failed its check on films. For about 55 bulk oxide glasses at room temperature, it gave a median 0.8 of the measured value, and 0.65 to 1.1 for eight in ten. About a quarter of those were measured as diffusivities, which we multiplied by our own heat capacities. For 19 oxide and nitride films the median was 0.8 too, but that range was 0.5 to 1.6, and it predicted the changes between one laboratory's films no better than assuming none. In–Zn and In–Ga–Zn oxides read 0.45 to 0.75, and no oxide of Hf or Zr could be checked. Other temperatures are nearly unchecked, and the cold values can be much lower still, as Si₃N₄'s was at 100 K.", "cautions": ["Some of these results are doubtful; see the notes after them."], "at_300_k_w_per_m_k": 0.735, "along_x_y_and_z_at_300_k_w_per_m_k": [0.698, 0.74, 0.767], "by_temperature_w_per_m_k": {"100 K": 0.421, "150 K": 0.549, "200 K": 0.632, "250 K": 0.691, "300 K": 0.735, "400 K": 0.796, "500 K": 0.835, "600 K": 0.861}, "notes_on_the_results": {"cautions": ["In this cell, some interpolated modes away from Γ are imaginary, and are left out."]}}, "dielectric_response": {"method": "Perturbation theory in r²SCAN+rVV10 by our DFT code, on a shifted 2×2×2 mesh, with the ions' part from the harmonic modes at Γ. One soft mode can dominate that part in a cell.", "known_error": "These weren't themselves checked against measurements. In 356 oxide cells both constants were a median 2% above those of a method in VASP, whose static constant erred by about 25% against measured oxides. That one was 1.6 to 1.8 times too high for five of nine films with much La or Zr, and only 0.4 to 0.6 of the four highest measured constants, those of Nb₂O₅, SrTa₂O₆, LaLuO₃ and a bismuth borate.", "electronic_dielectric_constant": 2.44, "static_dielectric_constant": 6.55, "mean_born_charges_e": {"Ca": 2.36, "O": -1.65, "P": 3.3, "Si": 3.15}}, "run_times": ["r²SCAN+rVV10 relaxation, perturbation theory with a field and Allen–Feldman sums in our DFT code (97 atoms): 412 s on 16 vCPUs (AMD EPYC)."]}